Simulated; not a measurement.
{"step": "cyclo[C(CH(CH3)2)CH2CH2C(CH3)CHCH]* → cyclo[C(CH(CH3)2)CHCH2C(CH3)CHCH]* + H*", "face": "Ru(10-15)", "about": "Part of a network of reactions for the thermal atomic layer deposition of Ru on itself. The slab was cut from the crystal at rev-vdW-DF2's lattice (a = 2.711, c = 4.276 Å), and is 7.2 Å thick, with its lowest 50% of atoms held. It has narrow (0001) terraces, between steps of both close-packed sorts. In rev-vdW-DF2's tests of this slab with Cl, CO and an adatom, a finer k-mesh than the energies' moved an energy of adsorption by up to 0.01 eV (0.6%), a wider cell (where the site was the same) by 0.01 eV (0.6%), and more held layers by 0.13 eV (7.0%), where the percentages are of those energies' mean size.", "method": "Plane-wave PAW DFT in our DFT code. rev-vdW-DF2 made the structures and vibrations, from starts that learned potentials proposed, and r²SCAN+rVV10, optB88-vdW and RPBE are single points on those structures. optB88-vdW is close kin to rev-vdW-DF2, so their agreement shows little, and RPBE has no dispersion, so it binds large fragments too weakly. A star marks what is adsorbed. Each fragment is alone in its cell on a clean face, where a film that grows is crowded and rough. Energies are electronic, with no zero-point energy unless they say so. The slab is Ru100, with its lowest 50 atoms held, in a cell of 1.69 nm² by 25 Å, with a dipole correction. Its k-mesh is 2×2 shifted for structures and 2×2 shifted for energies, which are extrapolated from a Gaussian smearing of 0.2 eV. Each energy had a search for lower electronic states. rev-vdW-DF2's also tested for a magnet, and the other methods have spin only where it found one. Wavenumbers are with the slab held still, so by the reduced mass the stretch of a bond to one of its atoms is too low, by up to about half where that atom is much the lighter. Reactants and products are each at their lowest found, and apart, from runs that aren't among those timed here. Free molecules and solids were relaxed in rev-vdW-DF2 too, in cells and meshes of their own, and each method has one cutoff for them and the slab. Atoms count as bonded within 1.22 times the sum of their covalent radii plus 0.1 Å, and hollows of different stacking aren't told apart.", "search": "The learned potential PET-MAD began 18 scans and 40 guesses with the bonds half made, and refined the lowest, which it also tried at 24 other places. Another learned potential climbed from 32 copies of the lowest tops. DFT tried 3 of the lowest paths, and a lower one may exist. Moves between sites and conformers are taken to be faster than the step. One calculator jumped between all these structures, which is the likely cause of any warning on its trajectory's energy.", "known_errors": ["Against 15 barriers of small molecules on Ru, Rh, Ir and NiAl, derived from measurements (three are those of functionals that match molecular beams, one of them RPBE), the mean absolute error was 0.41 eV (46% of the mean size) in rev-vdW-DF2, 0.50 (55%) in r²SCAN+rVV10, 0.35 (39%) in optB88-vdW and 0.16 (18%) in RPBE. On average rev-vdW-DF2 put the 7 from the gas 0.56 eV (77%) too low, the 5 splittings on the surface 0.29 eV (31%) too low and the 3 recombinations 0.28 eV (22%) too high. In rev-vdW-DF2, 29 differences between them of over 0.2 eV (0.87 on average) were 58% off, and 86% had the right sign. So rev-vdW-DF2 missed our pass mark (0.2 eV and 25%, with differences under 50% off and 85% right in sign). RPBE met it. Trends between faces are barely tested. No measured case had a halogen, a precursor or a large ligand, or was on Mo or a silicide.", "A random 162 steps were searched again on PET-MAD alone, about three times as hard and from another seed. In rev-vdW-DF2 its top was over 0.1 eV lower (about 14% of a typical barrier) in 24, and that much higher in 11. Only 10 of the lower ones were converged saddles that lead to the products, and those were at most 0.5 eV lower.", "As a test of the program alone, VASP made r²SCAN+rVV10 single points on the same structures for 1099 steps of smaller fragments without spin. Its barriers differed from our DFT code's by a mean 0.004 eV (0.6% of their mean size), and by at most 0.03."], "outcome": "The top is a saddle that was converged on DFT's forces, with a negative curvature along its mode. DFT relaxations from its two sides gave the structures before and after it. Those could stop at 0.05 eV/Å, so either may be a shelf and no true minimum.", "top_above_the_reactants_eV": {"rev-vdW-DF2": 0.17, "r²SCAN+rVV10": 0.17, "optB88-vdW": 0.24, "RPBE": 0.33, "range": "0.16 eV, 70% of their mean size (0.07 eV without RPBE)"}, "top_above_the_free_molecule_eV": {"rev-vdW-DF2": -3.1, "r²SCAN+rVV10": -3.63, "optB88-vdW": -2.94, "RPBE": -0.76, "range": "2.87 eV, 110% of their mean size (0.69 eV without RPBE)", "signs": "agree"}, "reaction_energy_eV": {"rev-vdW-DF2": -0.47, "r²SCAN+rVV10": -0.54, "optB88-vdW": -0.44, "RPBE": -0.41, "range": "0.13 eV, 28% of their mean size (0.10 eV without RPBE)", "signs": "agree"}, "rates": {"about": "By transition-state theory, at kT/h over the highest in free energy of the top and the two sides, with no tunnelling, diffusion or count of equivalent paths. Where two fragments meet, a constant is per site, and is to be multiplied by both coverages. The adsorbate's atoms vibrate harmonically on a rigid slab, with imaginary modes and those under 50 cm⁻¹ raised to that, which understates the entropy of what is loosely bound.", "°C": [200, 300, 400], "forward": {"rev-vdW-DF2_zero_point_change_to_the_top_eV": -0.12, "rev-vdW-DF2_prefactor_over_the_top_at_300_°C_per_s": "5.0e+12", "log10_rate_constant_per_s": {"rev-vdW-DF2": [12.1, 12.2, 12.4], "r²SCAN+rVV10": [12.2, 12.3, 12.4], "optB88-vdW": [11.4, 11.6, 11.8], "RPBE": [10.5, 10.9, 11.2], "range": [1.7, 1.4, 1.2], "range_without_RPBE": [0.8, 0.7, 0.6]}}, "backward": {"rev-vdW-DF2_zero_point_change_to_the_top_eV": -0.01, "rev-vdW-DF2_prefactor_over_the_top_at_300_°C_per_s": "2.0e+12", "log10_rate_constant_per_s": {"rev-vdW-DF2": [5.5, 6.7, 7.5], "r²SCAN+rVV10": [4.9, 6.2, 7.1], "optB88-vdW": [5.1, 6.4, 7.3], "RPBE": [4.5, 5.9, 6.9], "range": [1.0, 0.8, 0.6], "range_without_RPBE": [0.6, 0.5, 0.4]}}, "from_the_gas": {"about": "Of an ideal gas that is trapped at every collision, and then either leaves or takes this step, on 15 sites a nm².", "collisions_per_site_and_s_at_10_Pa": [6900.0, 6300.0, 5800.0], "log10_chance_per_collision": {"rev-vdW-DF2": [0.0, 0.0, 0.0], "r²SCAN+rVV10": [0.0, 0.0, 0.0], "optB88-vdW": [0.0, 0.0, 0.0], "RPBE": [0.0, 0.0, -0.2], "range": [0.0, 0.0, 0.2], "range_without_RPBE": [0.0, 0.0, 0.0]}}}, "in_rev-vdW-DF2": {"apart": {"cyclo[C(CH(CH3)2)CH2CH2C(CH3)CHCH]*": "C to 1 Ru (×4); H to 1 Ru", "cyclo[C(CH(CH3)2)CHCH2C(CH3)CHCH]*": "C to 1 Ru (×5); H to 1 Ru", "H*": "H to 2 Ru"}, "along_the_path": {"before": {"eV_against_the_top_on_the_structures_mesh": -0.07, "parting_C21–H23_Å": 1.18, "bonded": "C to 1 Ru (×5); H to 1 Ru (×2)"}, "top": {"eV_against_the_top_on_the_structures_mesh": 0.0, "parting_C21–H23_Å": 1.46, "bonded": "C to 1 Ru (×5); H to 1 Ru (×2)"}, "after": {"eV_against_the_top_on_the_structures_mesh": -0.27, "parting_C21–H23_Å": 2.65, "bonded": "C to 1 Ru (×5); H to 1 Ru; H to 2 Ru"}}, "at_the_top": {"bonds_to_the_slab_Å": {"C5–Ru(s)": [2.16], "C6–Ru(s)": [2.17], "C8–Ru(s)": [2.4], "C10–Ru(s)": [2.15], "H19–Ru(s)": [1.98], "C21–Ru(s)": [2.28], "H23–Ru(s)": [1.78]}, "own_bonds_Å": {"C1–C5": 1.51, "C5–C6": 1.43, "C6–C8": 1.45, "C8–C10": 1.43, "C10–C11": 1.52, "C11–C13": 1.53, "C11–C17": 1.53, "C10–C21": 1.47, "C5–C24": 1.51, "C21–C24": 1.52}, "bader_charge_e": -0.26, "bader_charges_e": {"C1": 0.01, "C5": -0.09, "C6": -0.12, "C8": -0.1, "C10": -0.1, "C11": 0.09, "C13": 0.02, "C17": -0.04, "C21": -0.09, "C24": 0.05}, "work_function_eV": {"clean": 4.87, "with_it": 4.03}, "d_band_centre_of_the_bonded_atoms_when_clean_eV": -1.33, "largest_move_of_a_slab_atom_Å": 0.15, "wavenumbers_cm-1": "674i 58 63 84 101 156 174 196 246 260 264 276 312 336 358 373 399 419 468 492 520 534 585 663 697 734 778 848 870 873 888 913 947 952 982 1002 1018 1045 1076 1100 1114 1135 1174 1182 1236 1254 1262 1272 1285 1305 1341 1347 1360 1387 1394 1398 1410 1424 1440 1443 1451 1497 1520 2513 2739 2836 2858 2886 2891 2914 2933 2983 2987 2991 3000 3017 3041 3062", "structure_Å": "C1 0.00 0.00 2.35; H2 -0.03 -0.08 3.46; H3 1.03 -0.33 2.07; H4 -0.72 -0.72 1.94; C5 -0.29 1.41 1.89; C6 0.77 2.38 1.92; H7 1.79 2.09 2.18; C8 0.46 3.80 1.91; H9 1.31 4.48 2.03; C10 -0.86 4.31 2.13; C11 -1.11 5.57 2.96; H12 -1.39 5.19 3.97; C13 0.12 6.46 3.12; H14 0.49 6.79 2.14; H15 0.93 5.96 3.65; H16 -0.15 7.37 3.69; C17 -2.30 6.40 2.45; H18 -3.12 5.80 2.03; H19 -1.91 7.18 1.73; H20 -2.73 7.03 3.25; C21 -1.93 3.36 1.85; H22 -2.93 3.70 2.16; H23 -2.37 3.29 0.45; C24 -1.70 1.88 2.15; H25 -1.93 1.73 3.23; H26 -2.42 1.26 1.59; Ru(s) 0.37 1.80 -0.13; Ru(s) -0.91 4.21 -0.01; Ru(s) -2.24 6.61 -0.13"}}, "notes": ["Whatever has over nine atoms other than H is in a wider cell than the rest. Each energy is taken against its own cell's clean slab.", "No barrier was sought between the gas and its adsorbed state."], "run_times": ["a search for a fragment's poses with the learned potential PET-MAD (126 atoms): 1,184 s on 16 vCPUs (AMD EPYC).", "a search for a step's saddles with the learned potential PET-MAD (126 atoms): 1,970 s on 16 vCPUs (Intel Xeon).", "rev-vdW-DF2 search for a saddle and its ends in our DFT code, with the learned potential PET-MAD choosing the steps, 2 runs (126 atoms): 1,467 to 2,510 s each on 16 vCPUs (Intel Xeon).", "rev-vdW-DF2 relaxation of a slab in our DFT code (100 atoms): 60 s on 16 vCPUs (AMD EPYC).", "rev-vdW-DF2 single point on a slab in our DFT code, with a search for lower electronic states, 3 runs (100 to 126 atoms): 44 to 722 s each on 16 vCPUs (AMD EPYC).", "r²SCAN+rVV10 single point on a slab in our DFT code, with a search for lower electronic states, 2 runs (100 to 126 atoms): 226 to 1,007 s each on 16 vCPUs (AMD EPYC, Intel Xeon).", "optB88-vdW single point on a slab in our DFT code, with a search for lower electronic states, 2 runs (100 to 126 atoms): 54 to 146 s each on 16 vCPUs (AMD EPYC).", "RPBE single point on a slab in our DFT code, with a search for lower electronic states, 2 runs (100 to 126 atoms): 59 to 212 s each on 16 vCPUs (Intel Xeon).", "searches for saddles and their ends with a learned potential, and not DFT (126 atoms): 33 s on one shared H100.", "rev-vdW-DF2 force constants of an adsorbate by finite differences in our DFT code, 5 runs (126 atoms): 994 to 3,973 s each on 16 vCPUs (AMD EPYC, Intel Xeon)."]}